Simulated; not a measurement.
{"formula": "Mg14GaSi", "space_group": "P-6m2", "property": "Bader charges", "method": {"name": "r²SCAN, with Bader's analysis of the density", "program": "our DFT code", "known_error": "In our tests on over 100 crystals, our DFT code's and VASP's mean charges of an element differed by 0.01 e in the median, and by about 0.3 e at most, in perchlorates, where our DFT code's match a calculation with all the electrons."}, "notes": ["A Bader charge is not an oxidation state: in a salt it's usually smaller, and in an alloy it also counts how the atoms share the space.", "Our own script averages the atoms' charges, and gives any maximum of the density on a bond between two like atoms of a non-metal or metalloid to those atoms.", "Electrons between the atoms, as in an electride, count as an atom's unless the density has a maximum there."], "caution": "Some of these results are doubtful; see the notes after them.", "structure": {"cell": {"a": 6.223, "c": 10.111}, "sites": [["Mg", "2g", 0, 0, 0.2496], ["Mg", "3j", 0.8333, 0.1667, 0], ["Mg", "3k", 0.8345, 0.1655, 0.5], ["Mg", "6n", 0.4973, 0.5027, 0.2527], ["Ga", "1c", "1/3", "2/3", 0], ["Si", "1d", "1/3", "2/3", 0.5]], "relaxed_in": "r²SCAN", "starting_structure": "a calculated one from the Alexandria database"}, "values": {"mean_charges_e": {"Mg": null, "Ga": -2.62, "Si": -3.2}, "mean_basin_volumes_Å3": {"Mg": 11.8, "Ga": 44.5, "Si": 48.9}, "electrons_outside_the_atoms_per_formula_unit": null}, "ground_state": {"method": "r²SCAN", "program": "our DFT code", "energy_above_hull_meV_per_atom": 84, "magnetic_order": "none"}, "notes_on_the_results": {"notes": ["The density has maxima away from the nuclei, whose 8.47 electrons per formula unit belong to no atom.", "Some are so faint that a small change of the density could remove them. Mg has +1.02 e with them and about +0.57 without, so its charge is not settled.", "The basins leave out 24% of the cell, where the density is under 0.001 electrons per bohr³ or belongs to no atom.", "The remaining notes are on the crystal's structure and ground state.", "Learned potentials relaxed some other structures of this formula and put them higher, and DFT didn't calculate them, so one may still be lower."]}, "run_times": {"this_property": ["Our DFT code, r²SCAN single point with Bader charges (16 atoms, 847 k-points): 26 s on 16 vCPUs (Intel Xeon)."]}}